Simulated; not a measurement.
{"formula": "Tl2VIBr5", "space_group": "Imm2", "property": "altermagnetism and spin splitting", "method": {"name": "r²SCAN+U+rVV10 (U = 1 eV on V)", "program": "dft", "known_error": "Its classing of a given order agreed with a second analysis for all 137 antiferromagnets in our tests, so it is as sure as the calculated order and structure."}, "notes": ["The values leave out spin–orbit coupling.", "The remaining notes are on the crystal's structure and ground state.", "In our tests on five chlorides and bromides, the gap in r²SCAN with a U was up to 1.5 eV too narrow.", "r²SCAN+U+rVV10 can choose the wrong magnetic order, or give one to a crystal that really has none.", "A U can give moments to a compound with one d electron that really has none, as it does the metal SrVO₃, and VO₂, whose ions really pair.", "With a U, an order of the d orbitals can distort a crystal far more than it really does."], "structure": {"cell": {"a": 7.151, "b": 7.158, "c": 10.757}, "sites": [["Tl", "2a", 0, 0, 0], ["Tl", "2a", 0, 0, 0.4796], ["V", "2b", 0, 0.5, 0.2359], ["I", "2b", 0, 0.5, 0.4906], ["Br", "2b", 0, 0.5, 0.0027], ["Br", "8e", 0.2421, 0.2564, 0.2414]], "relaxed_in": "r²SCAN+U+rVV10 (U = 1 eV on V)", "starting_structure": "a calculated one from the Alexandria database"}, "values": {"is_altermagnet": false, "largest_spin_moment_within_a_sphere_μB": 1.1}, "ground_state": {"method": "r²SCAN+U+rVV10", "program": "dft", "energy_above_hull_meV_per_atom": 66, "magnetic_order": "antiferromagnetic"}, "notes_on_the_results": {"notes": ["In the calculated order, spins are parallel out to 7.15 Å, and opposed in all of the V–V pairs at 7.38 Å and in none at 10.12 Å. The real crystal's pattern can be another.", "It isn't an altermagnet, since a translation takes one spin's atoms to the other's, which makes the two spins' bands the same at every k-point. None of the orders that were searched is one.", "The remaining notes are on the crystal's structure and ground state.", "The crystal's relaxation began in space group I4mm with 9 atoms in the primitive cell, and didn't keep that symmetry.", "The spins lie 7.2 Å or more apart and hardly couple, so they would be paramagnetic at all but the lowest temperatures."]}}